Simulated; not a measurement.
{"formula": "CdAs2", "space_group": "I4_122", "property": "relaxed structure and formation energy", "method": {"name": "r²SCAN+rVV10", "program": "dft", "known_error": "On compounds with a large volume per atom in our tests, it missed measured formation enthalpies by 0.06 eV per atom and volumes by 1.7% on average. Its competing phases and elements may have used one too. Put on one zero, their energies agreed within 0.13 meV per atom in nine of ten, but about one magnetic run in fifty ended in another state."}, "notes": ["A learned potential took the relaxation's first steps, and DFT finished it. No distortion of lower symmetry was looked for, except any that an order of spins or orbitals brings, so the crystal may be unstable against one.", "The hull is built from a list of measured and predicted phases of these elements, in the same method. Most of those were relaxed by a learned potential and then loosely by DFT, which in a few left the potential's cell as it was.", "The formation energy is relative to hcp Cd and grey As."], "caution": "Some of these results are doubtful; see the notes after them.", "values": {"formation_energy_eV_per_atom": -0.131, "energy_above_hull_meV_per_atom": 0, "cohesive_energy_eV_per_atom": 2.62, "band_gap_eV": 0.62, "gap_is_direct": false, "least_direct_gap_eV": 1.14, "density_g_per_cm3": 5.83, "volume_Å3_per_atom": 24.9, "magnetic_order": "none", "dimensions_of_bonding": 3, "is_polar": false, "nearest_neighbours_Å": {"As–As": 2.44, "Cd–As": 2.7}, "neighbours": {"Cd": "4 As at 2.70 Å [CdAs₄, with angles of 99 and 133°]", "As": "2 As at 2.44 Å (103° apart) and 2 Cd at 2.70 Å"}, "lowest_mixture_of_other_formulas": [{"formula": "CdAs4", "space_group": "P2_1/c", "share_of_atoms": 0.556, "formation_energy_eV_per_atom": -0.074, "structure_is_by_analogy": true}, {"formula": "CdAs", "space_group": "Pbca", "share_of_atoms": 0.444, "formation_energy_eV_per_atom": -0.146, "structure_is_from": "the Materials Project"}], "energy_above_that_mixture_meV_per_atom": -25}, "measured": ["The measured enthalpy of formation is −0.0808 eV per atom, by electromotive force measurements, taken here to be of the form with space group I4_122 (quoted by Kidari and Chartrand, Metallurgical and Materials Transactions B, 2023). A value from equilibria is for the temperatures at which they were measured, unless it has been carried over to 298 K.", "The measured band gap is 0.995 eV, an indirect gap, for light polarised along c, at 300 K, by optical absorption, on a single crystal, taken here to be of the form with space group I4_122 (quoted by Basalaev et al., 2017).", "The measured electron mass is 0.15 mₑ, along c, longitudinal, by cyclotron resonance, on a single crystal (quoted by Basalaev et al., 2017).", "The measured electron mass is 0.58 mₑ, in the basal plane, transverse to the c axis, by cyclotron resonance, on a single crystal (quoted by Basalaev et al., 2017).", "The measured hole mass is 0.094 mₑ, along c, longitudinal, by cyclotron resonance, on a single crystal (quoted by Basalaev et al., 2017).", "The measured hole mass is 0.346 mₑ, in the basal plane, transverse to the c axis, by cyclotron resonance, on a single crystal (quoted by Basalaev et al., 2017).", "The measured melting point is 894 K, by differential thermal analysis (Marenkin et al., 2020).", "The measured birefringence is 0.3, positive, for light of 10 μm, on a single crystal (Marenkin et al., Journal of Optical Technology, 1994).", "A measured enthalpy of formation is usually for about 298 K, and from the elements in their standard states. It includes zero-point motion and the heat that the compound and its elements take up from 0 K, which a calculated formation energy leaves out.", "A measured gap includes the effects of vibrations and of spin–orbit coupling, which usually narrow it, and an optical one is lower again by the exciton's binding. Where the gap is indirect, a value that isn't said to be direct or indirect may be the lowest direct gap.", "Measured: band gap 1.0 eV (298 K).", "Measured: band gap 1.0 eV (approximate value, crystalline).", "Measured: density 5.88 g/cm³ (tetragonal).", "Measured: density 5.64 g/cm³ (tetragonal).", "Measured: formation enthalpy -17.5 kJ/mol (tetragonal, 298 K).", "Measured: formation enthalpy -4.2 kcal/mol, or -0.0607 eV/atom (298 K)."], "structure": {"cell": {"a": 7.981, "c": 4.691}, "sites": [["Cd", "4a", 0, 0, 0], ["As", "8f", 0.4396, 0.25, 0.125]], "relaxed_in": "r²SCAN+rVV10", "before_relaxation": {"source": "a calculated one from the Materials Project", "space_group": "I4_122", "cell": {"a": 8.038, "c": 4.726}, "sites": [["Cd", "4a", 0, 0, 0], ["As", "8f", 0.4383, 0.25, 0.125]]}}, "notes_on_the_results": {"notes": ["With a gap as narrow as this crystal's, r²SCAN+rVV10 can put the wrong valley lowest, as it does in Ge.", "Through its 4 As, Cd shares corners with 4 Cd (Cd–As–Cd 159°).", "Another structure of this formula, one built by analogy with a form of ZnAs₂, in space group P2_1/c, lies 24 meV per atom above the crystal.", "Not all of this formula's structures in our list were calculated, and another may lie nearer to the crystal in energy than the one that is 24 meV per atom higher.", "The relaxed crystal is itself among the listed phases, one from the Materials Project, and the Materials Project or the COD lists a sample in its space group.", "No moments survive from a start with parallel spins.", "The band gap is indirect, from the zone-boundary point k = (1, 0, 0) to Γ. The least direct gap lies at the zone-boundary point k = (1, 0, 0). Here k is in the reciprocal axes of the conventional cell.", "At its size, the gap in r²SCAN+rVV10 is typically 20 to 40% too narrow, by our tests, and can be under half the real one."]}, "run_times": {"relaxation_and_ground_state": ["r²SCAN+rVV10 single point, 2 runs (6 atoms): 5 s (81 k-points, spin-polarised) and 6 s (256 k-points) on 4 vCPUs (AMD EPYC).", "r²SCAN+rVV10 relaxation (6 atoms, 108 k-points, 5 steps): 7 s on 4 vCPUs (AMD EPYC).", "r²SCAN+rVV10 single point with band energies, 2 runs (6 atoms, 160 k-points): 6 s (bands at 6 k-points) and 8 s (bands at 84 k-points) on 4 vCPUs (AMD EPYC).", "Together these used 2.1 vCPU-minutes."]}}